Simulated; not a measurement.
{"material": "amorphous Co₃₅Fe₃₀P₂₃Si₁₂", "nominal_atomic_percent": {"Co": 35.0, "Fe": 30.0, "P": 23.0, "Si": 12.0}, "how_its_cells_were_made": "The learned potential PET-OMat-S 1.0 cooled 4 melts of about 100 atoms (starting temperature 1500 to 1600 K) at 16 to 18 K/ps, with its pressure corrected to DFT's, to 45% of their starting temperature, and then to 300 K in a few ps. VASP, in r²SCAN at one k-point, with collinear spin from a ferromagnetic start, then relaxed each glass's atoms and volume at 0 K. So fast a quench leaves more disorder than a real glass has, and the composition may really crystallise or unmix.", "cell": "Number 1 of 4. One cell's values scatter about the glass's.", "atoms_in_the_cell": {"Co": 35, "Fe": 30, "P": 23, "Si": 12}, "structure": {"method": "A learned potential's quench, relaxed in r²SCAN by VASP.", "cubic_cell_side_angstrom": 10.464, "positions_angstrom": {"Co": [[4.35, 9.53, 2.5], [9.96, 3.57, 0.52], [2.73, 3.07, 5.54], [4.2, 8.6, 8.87], [3.95, 0.67, 8.46], [5.88, 0.76, 1.21], [2.95, 4.68, 9.64], [0.24, 10.2, 8.04], [5.87, 8.63, 0.62], [7.86, 6.95, 3.58], [0.29, 7.14, 0.72], [7.1, 6.22, 0.16], [7.8, 4.01, 10.07], [2.89, 2.98, 2.99], [5.95, 1.11, 7.12], [9.75, 2.03, 7.42], [8.21, 0.82, 5.66], [2.42, 7.83, 7.3], [2.23, 5.8, 5.86], [7.47, 2.64, 3.84], [0.78, 3.64, 8.79], [7.81, 4.43, 6.01], [5.43, 4.11, 3.08], [8.54, 8.56, 1.72], [6.32, 0.23, 3.91], [1.58, 8.57, 9.55], [10.37, 1.24, 1.32], [9.37, 6.34, 7.0], [8.51, 8.95, 6.98], [8.15, 8.13, 9.61], [7.78, 4.72, 2.0], [5.52, 4.26, 9.37], [0.96, 10.1, 4.23], [4.16, 9.63, 6.47], [0.36, 4.12, 6.29]], "Fe": [[4.61, 6.45, 0.02], [5.99, 7.93, 6.96], [8.84, 9.19, 4.3], [10.07, 9.67, 10.46], [8.16, 0.46, 2.44], [9.42, 5.75, 9.62], [3.57, 0.84, 4.21], [1.5, 4.92, 3.72], [9.85, 1.51, 3.77], [5.77, 5.94, 5.17], [5.65, 6.67, 2.51], [1.84, 2.81, 0.75], [5.5, 8.36, 4.52], [9.57, 4.44, 3.89], [10.46, 7.56, 3.42], [6.32, 9.82, 8.68], [0.44, 8.17, 5.95], [4.41, 2.93, 1.01], [3.43, 5.15, 1.76], [1.73, 1.79, 7.53], [4.24, 3.1, 7.62], [4.37, 5.94, 7.78], [8.14, 1.52, 10.09], [5.44, 2.89, 5.23], [3.43, 7.04, 3.58], [1.97, 0.37, 10.21], [1.08, 6.08, 8.18], [1.89, 9.03, 1.77], [7.28, 5.78, 8.13], [7.22, 2.86, 8.05]], "P": [[7.65, 9.95, 0.27], [2.36, 9.85, 7.92], [7.8, 7.16, 5.78], [3.98, 1.39, 6.29], [8.86, 6.47, 1.44], [5.83, 4.42, 6.98], [0.98, 5.1, 0.04], [0.11, 6.04, 5.2], [10.24, 9.76, 2.44], [1.66, 6.56, 2.21], [10.14, 10.34, 5.97], [5.23, 1.92, 3.02], [2.39, 4.27, 7.37], [2.86, 6.89, 9.33], [0.48, 3.15, 2.54], [6.08, 7.44, 9.14], [1.54, 1.75, 4.4], [3.77, 7.73, 1.47], [6.65, 8.89, 2.71], [6.55, 9.86, 6.0], [5.74, 4.75, 1.02], [7.25, 4.87, 4.01], [9.17, 2.81, 5.45]], "Si": [[3.96, 7.27, 5.86], [3.77, 4.81, 4.37], [2.96, 0.87, 1.89], [2.93, 9.1, 4.54], [8.22, 0.53, 7.97], [5.71, 1.89, 9.6], [10.1, 7.95, 8.52], [4.27, 10.2, 0.07], [3.26, 2.44, 9.54], [0.03, 1.61, 9.55], [9.2, 4.2, 7.96], [8.31, 2.59, 1.69]]}}, "density": {"method": "The volume that VASP's r²SCAN gave after the learned potential's quench.", "known_error": "Against 31 measured amorphous metals it was 3% high on average, and its root-mean-square error in a change was 9%.", "g_per_cm3": 6.94}}